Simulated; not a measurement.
{"formula": "RuAs2", "space_group": "Pnnm", "property": "the gap and the moments in a hybrid functional", "method": {"name": "a hybrid functional, starting from the crystal as relaxed in r²SCAN", "program": "dft", "settings": {"hybrid": "r2SCANh"}, "run_in": "r²SCANh", "as_run": ["The DFT code calculated the crystal as relaxed in r²SCAN, with no atom moved, in r²SCANh, which has 10% exact exchange at every range, with the rest of exchange and correlation from r²SCAN."], "in_general": "Bands and any moments are made self-consistent in the hybrid from the ground state's magnetic order, with atoms held and without spin–orbit coupling. The less a crystal screens, the more exact exchange it needs. In our tests against 125 nonmagnetic solids' measured gaps, HSE06 was mostly nearer where PBE0 gave under 5 eV, which averaged 0.5 too wide. PBE0 was nearer above. Beyond 6.5 eV both fell short. The DFT code gives the levels and the moments, and our own scripts find the band edges among them."}, "notes": ["The DFT code calculated the crystal as relaxed in r²SCAN, with no atom moved, in r²SCANh, which has 10% exact exchange at every range, with the rest of exchange and correlation from r²SCAN."], "values": {"band_gap_by_r²SCANh_in_eV": 1.01}, "structure": {"cell": {"a": 5.435, "b": 6.202, "c": 3.001}, "sites": [["Ru", "2a", 0, 0, 0], ["As", "4g", 0.1708, 0.3668, 0]], "relaxed_in": "r²SCAN", "starting_structure": "a measured one from the Crystallography Open Database"}, "notes_on_the_results": {"notes": ["Band gap (r²SCANh): 1.01 eV, indirect, from a point near k = (0.5, 0.5, 0.16) to a point near k = (0, 0, 0.25). The least direct gap is 1.50 eV, at a point near k = (0, 0.24, 0.25). r²SCAN's own gap is 0.57 eV, and its least direct gap is 0.95 eV. Here k is in the reciprocal axes of the conventional cell."]}, "run_times": {"this_calculation": ["r²SCANh single point (6 atoms, 225 k-points): 12 s on 16 vCPUs (AMD EPYC).", "r²SCANh single point with band energies (6 atoms, 225 k-points, bands at 10 k-points): 17 s on 16 vCPUs (AMD EPYC).", "Together these used 7.7 vCPU-minutes."]}}